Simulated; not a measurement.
{"formula": "Tl2O", "space_group": "R-3m", "property": "phonon spectrum", "method": {"name": "harmonic phonons by finite displacements in r²SCAN+rVV10", "program": "The DFT code for the forces and phonopy 4.13 for the interpolation, with our own scripts for the force constants and sums", "known_error": "In our tests of r²SCAN on insulators without moments, the highest optical frequency at Γ, without any longitudinal shift, was typically 1.3% from the measured one (91 crystals) and the entropy at 298 K 1.2% (62), with nine in ten within about 6 and 4%, but one soft polar mode was 30% too low."}, "notes": ["The force constants are from frozen waves at 8 distinct wavevectors, on a superlattice that is at least 14 Å across.", "The LO–TO splitting is from Born charges and ε∞ found by perturbation theory with r²SCAN.", "The sums over the modes are given whether or not the crystal survives to each temperature, and leave out anharmonicity and thermal expansion.", "An instability between the calculated wavevectors could be missed, as could a weak one to a uniform strain.", "The Debye temperature is that of a Debye spectrum with the same mean frequency, and can lie far from the usual one, which rests on the sound waves.", "The dispersion's lines are in the reciprocal axes of the conventional cell, and run from Γ up to the wave that doubles the primitive cell. A point with * is interpolated, which is least sure for the lowest branches, and can make a real mode imaginary. At ζ = 0 the longitudinal modes have their shift for that direction.", "Wavevectors q are in the reciprocal axes of the conventional cell.", "The vibrations are calculated without spin–orbit coupling, which can shift them with such heavy atoms.", "The remaining notes are on the crystal's structure and ground state.", "With spin–orbit coupling a gap in r²SCAN+rVV10 is usually too narrow, so it needn't be nearer the real one than the gap without."], "caution": "The crystal's structure or ground state is in some doubt; see the notes after the results.", "structure": {"cell": {"a": 3.502, "c": 38.315}, "sites": [["Tl", "6c", 0, 0, 0.1225], ["Tl", "6c", 0, 0, 0.2897], ["O", "6c", 0, 0, 0.4165]], "relaxed_in": "r²SCAN+rVV10", "starting_structure": "a measured one from the Crystallography Open Database"}, "values": {"has_imaginary_modes": false, "highest_frequency_cm-1": 410, "optical_frequencies_at_gamma_cm-1": [17, 17, 32, 43, 43, 45, 45, 106, 112, 150, 150, 154, 154, 311, 410], "frequencies_at_zone_boundary_cm-1": {"q = (0, 0, 3/2)": [12, 12, 13, 13, 21, 22, 44, 44, 44, 44, 109, 109, 151, 151, 153, 153, 402, 403], "q = (0, 1/2, 1)": [49, 49, 51, 53, 54, 54, 55, 60, 82, 83, 102, 102, 162, 174, 216, 223, 274, 302], "q = (1/2, 0, 1/2)": [49, 49, 51, 52, 53, 54, 58, 59, 81, 84, 101, 103, 168, 168, 207, 222, 289, 294]}, "dispersion_cm-1": {"(ζ, 0, 0)": {"ζ = 0": [0, 0, 0, 17, 17, 32, 43, 43, 45, 45, 106, 112, 150, 154, 154, 237, 311, 410], "ζ = 3/8*": [41, 43, 45, 46, 51, 53, 63, 67, 80, 81, 98, 99, 164, 167, 200, 224, 281, 304], "ζ = 3/4": [29, 32, 32, 36, 49, 50, 57, 60, 72, 73, 98, 100, 155, 163, 221, 236, 272, 310], "ζ = 9/8*": [17, 21, 22, 24, 34, 38, 45, 46, 54, 56, 103, 107, 151, 157, 201, 224, 334, 347], "ζ = 3/2": [49, 49, 51, 53, 54, 54, 55, 60, 82, 83, 102, 102, 162, 174, 216, 223, 274, 302]}, "(ζ, ζ, 0)": {"ζ = 0": [0, 0, 0, 17, 17, 32, 43, 43, 45, 45, 106, 112, 150, 154, 154, 237, 311, 410], "ζ = 1/6*": [32, 32, 42, 45, 53, 55, 58, 64, 71, 75, 96, 98, 173, 175, 232, 248, 252, 280], "ζ = 1/4": [44, 46, 54, 57, 60, 64, 68, 71, 74, 77, 95, 95, 196, 198, 217, 238, 244, 257], "ζ = 1/3*": [49, 56, 57, 58, 59, 60, 75, 75, 77, 78, 92, 93, 172, 191, 229, 235, 254, 257], "ζ = 1/2": [49, 49, 51, 53, 54, 54, 55, 60, 82, 83, 102, 102, 162, 174, 216, 223, 274, 302]}, "(0, 0, ζ)": {"ζ = 0": [0, 0, 0, 17, 17, 32, 43, 43, 45, 45, 106, 112, 150, 150, 154, 154, 390, 410], "ζ = 3/8*": [3, 3, 6, 17, 17, 31, 43, 43, 45, 45, 106, 112, 150, 150, 154, 154, 391, 410], "ζ = 3/4*": [7, 7, 11, 16, 16, 29, 43, 43, 45, 45, 106, 111, 150, 150, 154, 154, 394, 408], "ζ = 9/8*": [10, 10, 15, 15, 17, 26, 44, 44, 44, 44, 108, 110, 151, 151, 153, 153, 398, 406], "ζ = 3/2": [12, 12, 13, 13, 21, 22, 44, 44, 44, 44, 109, 109, 151, 151, 153, 153, 402, 403]}}, "density_of_states": {"bin_width_cm-1": 25, "percent_of_modes": [2, 19, 27, 15, 3, 0, 6, 6, 6, 5, 5, 3, 2, 0, 0, 0, 0]}, "mean_frequency_cm-1": 117, "mean_frequency_by_element_cm-1": {"Tl": 64, "O": 221}, "debye_temperature_of_the_mean_frequency_K": 224, "widest_gap_cm-1": 37, "branch_groups": [{"branches": 10, "range_cm-1": [0, 84], "kinetic_energy_percent": {"Tl": 98}}, {"branches": 2, "range_cm-1": [92, 112], "kinetic_energy_percent": {"Tl": 100}}, {"branches": 6, "range_cm-1": [149, 410], "kinetic_energy_percent": {"O": 97}}], "zero_point_energy_meV_per_atom": 21.7, "vibrational_free_energy_meV_per_atom": {"50 K": 20, "100 K": 11, "200 K": -20, "298 K": -63, "600 K": -237, "1000 K": -528}, "vibrational_entropy_J_per_K_mol_atoms": {"50 K": 10.7, "100 K": 22.1, "200 K": 36.9, "298 K": 46.3, "600 K": 63.3, "1000 K": 76.0}, "isochoric_heat_capacity_J_per_K_mol_atoms": {"50 K": 13.5, "100 K": 19.2, "200 K": 23.0, "298 K": 24.0, "600 K": 24.7, "1000 K": 24.9}, "isochoric_specific_heat_at_298_K_J_per_g_K": 0.17, "mean_on_site_force_constant_N_per_m": {"Tl": 60, "O": 49}, "rms_displacement_along_one_axis_at_298_K_Å": {"Tl": 0.129, "O": 0.147}, "rms_displacement_along_one_axis_at_0_K_Å": {"Tl": 0.039, "O": 0.074}, "rms_displacement_by_axis_at_298_K_Å": {"Tl": {"c": 0.136, "perpendicular to c": 0.125}, "O": {"c": 0.167, "perpendicular to c": 0.135}}}, "measured": ["Measured: heat capacity 18.85 cal/(mol K) (298.15 K).", "Measured: heat capacity 78.9 J/(mol K), or 26.3 J/(K·mol of atoms) (298.15 K).", "Measured: heat capacity 78.9 J/(mol K) (298.15 K).", "Measured: standard entropy 126 J/(mol K) (hexagonal, 298 K).", "Measured: standard entropy 30 cal/(mol K) (single crystal, 298 K)."], "ground_state": {"method": "r²SCAN+rVV10", "program": "dft", "energy_above_hull_meV_per_atom": 0, "magnetic_order": "none"}, "notes_on_the_results": {"notes": ["The optical frequencies at Γ are without the shift of the longitudinal modes, which takes none above the highest.", "The zone's boundary is listed only where a wave doubles the cell. The softest mode there has 96% of its kinetic energy on Tl, and moves the atoms mostly perpendicular to c.", "The remaining notes are on the crystal's structure and ground state.", "At its size, the gap in r²SCAN+rVV10 is typically 20 to 40% too narrow, by our tests, and can be under half the real one."]}, "run_times": {"this_property": ["r²SCAN+rVV10 single point (6 atoms, 512 k-points): 16 s on 4 vCPUs (AMD EPYC).", "r²SCAN+rVV10 single point, 43 runs: from 10 s (6 atoms, 512 k-points) to 58 s (24 atoms, 128 k-points) on 16 vCPUs (AMD EPYC), summing to 25 min.", "r²SCAN DFPT permittivity and Born charges with their ground state (6 atoms, 196 k-points, 1,323-point k-mesh for the density and further k-points of its own for the field's response): 42 s on 16 vCPUs (AMD EPYC).", "phonopy, phonon spectrum and thermal properties from given force constants (6 atoms): 2 s on 4 vCPUs (AMD EPYC).", "phonopy, phonon density of states from given force constants (6 atoms): 2 s on 4 vCPUs (AMD EPYC).", "phonopy, phonon dispersion from given force constants (6 atoms): 2 s on 4 vCPUs (AMD EPYC).", "Together these used 6.9 vCPU-hours."]}}